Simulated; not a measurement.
{"formula": "Pd5SnAs", "space_group": "P4/mmm", "property": "surface energy and work function", "of": {"face": "(0 0 1)", "termination": "half a plane of As, with 2 Pd at 1.49 Å beneath it as cut"}, "method": {"name": "r²SCAN on a slab", "program": "dft", "known_error": "In our r²SCAN tests, work functions were 0.2 eV too low on average and up to 0.7 (37 faces of 16 crystals), and five elements' mean surface energies within 21% of measurement; compounds' are untested."}, "notes": ["The surface stress is rough: in our test on one face of a metal, it went from 0.8 to 1.9 N/m with the mesh and the thickness.", "The cut leaves half of one plane on each side, and a face that ends in a whole plane can have very different values.", "The cut breaks 24.7 Pd–As (2.51 Å) and 12.3 Pd–Pd (2.99 Å) bonds per nm², for the two new faces together.", "The slab is bare and stoichiometric. A learned potential (PET-OMat) chose its cut and starting positions, from which r²SCAN relaxed it. A reconstruction may have been missed, and no other thickness was tried.", "The values leave out spin–orbit coupling."], "values": {"surface_energy_J_per_m2": 1.15, "work_function_eV": 5.28, "tensile_surface_stress_averaged_over_directions_N_per_m": 1.5, "outer_atoms_move_out_from_slab_middle_A": {"As": -0.27}}, "structure": {"cell": {"a": 4.026, "c": 7.019}, "sites": [["Pd", "1a", 0, 0, 0], ["Pd", "4i", 0, 0.5, 0.2872], ["Sn", "1c", 0.5, 0.5, 0], ["As", "1b", 0, 0, 0.5]], "relaxed_in": "r²SCAN", "starting_structure": "a calculated one, made by putting other elements into a structure from the Materials Project or the Crystallography Open Database and relaxing it with the learned potential PET-OMat", "slab": {"atoms": 28, "thickness_A": 14.0, "surface_cell": {"a": 5.69, "b": 5.69, "gamma": 90.0}}}, "ground_state": {"method": "r²SCAN", "program": "dft", "energy_above_hull_meV_per_atom": 0, "magnetic_order": "none"}, "run_times": {"this_property": ["The learned potential PET-OMat, first guess at the structure, which DFT may not use (7 atoms): 9 s on 4 vCPUs (AMD EPYC).", "The learned potential PET-OMat, screening and relaxations of candidate slabs, 3 runs (at most 112 atoms): from 38 s (1 face) to 4.0 min (13 faces) on 16 vCPUs (AMD EPYC), summing to 5.3 min.", "r²SCAN relaxation in a fixed cell, 4 runs (cell with vacuum): from 28 s (28 atoms, 54 k-points, 4 steps) to 71 s (56 atoms, 27 k-points, 4 steps) on 16 vCPUs, summing to 3.5 min.", "r²SCAN single point, 6 runs: from 17 s (28 atoms, 100 k-points, cell with vacuum) to 3.0 min (56 atoms, 56 k-points, cell with vacuum) on 16 vCPUs, summing to 6.0 min.", "r²SCAN single point, 2 runs (7 atoms): 94 s (1,904 k-points) and 1.9 min (1,800 k-points) on 4 vCPUs (Intel Xeon).", "Together these used 4.2 vCPU-hours.", "These runs were for 4 cuts of its faces together."]}}